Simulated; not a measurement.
{"step": "SiBrCl3* → SiCl3* + Br*", "face": "TaSi₂(10-12)", "about": "Part of a network of reactions for the thermal atomic layer deposition of TaSi2 on itself. The slab was cut from the crystal at rev-vdW-DF2's lattice (a = 4.800, c = 6.586 Å), and is 7.6 Å thick, with its lowest 52% of atoms held and Si outermost. In rev-vdW-DF2 it had the lowest surface energy of 24 endings of 6 low-index faces that aren't polar, each in its smallest cell, at chemical potentials midway between those of the film's equilibria with its two neighbouring solids. In rev-vdW-DF2's tests of this slab with Cl, CO and an adatom, a finer k-mesh than the energies' moved an energy of adsorption by up to 0.009 eV (0.6%), a wider cell (where the site was the same) by 0.01 eV (0.7%), and more held layers by 0.06 eV (3.8%), where the percentages are of those energies' mean size.", "method": "Plane-wave PAW DFT in our DFT code. rev-vdW-DF2 made the structures and vibrations, from starts that learned potentials proposed, and r²SCAN+rVV10, optB88-vdW and RPBE are single points on those structures. optB88-vdW is close kin to rev-vdW-DF2, so their agreement shows little, and RPBE has no dispersion, so it binds large fragments too weakly. A star marks what is adsorbed. Each fragment is alone in its cell on a clean face, where a film that grows is crowded and rough. Energies are electronic, with no zero-point energy unless they say so. The slab is Ta27Si60, with its lowest 45 atoms held, in a cell of 1.53 nm² by 27.5 Å, with a dipole correction. Its k-mesh is 2×2 shifted for structures and 3×3 shifted for energies, which are extrapolated from a Gaussian smearing of 0.2 eV. Each energy had a search for lower electronic states. rev-vdW-DF2's also tested for a magnet, and the other methods have spin only where it found one. Wavenumbers are with the slab held still, so by the reduced mass the stretch of a bond to one of its atoms is too low, by up to about half where that atom is much the lighter. Reactants and products are each at their lowest found, and apart, from runs that aren't among those timed here. For a metal complex that any cycle doses, a whole silane, H2, O2, O3 and N2O, that is only among the forms in which it lands from the gas. Free molecules and solids were relaxed in rev-vdW-DF2 too, in cells and meshes of their own, and each method has one cutoff for them and the slab. Atoms count as bonded within 1.22 times the sum of their covalent radii plus 0.1 Å, and hollows of different stacking aren't told apart.", "search": "The learned potential PET-MAD began 18 scans and 40 guesses with the bonds half made, and refined the lowest, which it also tried at 24 other places. Another learned potential climbed from 32 copies of the lowest tops. DFT tried 3 of the lowest paths, and a lower one may exist. Moves between sites and conformers are taken to be faster than the step. One calculator jumped between all these structures, which is the likely cause of any warning on its trajectory's energy.", "known_errors": ["Against 15 barriers of small molecules on Ru, Rh, Ir and NiAl, derived from measurements (three are those of functionals that match molecular beams, one of them RPBE), the mean absolute error was 0.41 eV (46% of the mean size) in rev-vdW-DF2, 0.50 (55%) in r²SCAN+rVV10, 0.35 (39%) in optB88-vdW and 0.16 (18%) in RPBE. On average rev-vdW-DF2 put the 7 from the gas 0.56 eV (77%) too low, the 5 splittings on the surface 0.29 eV (31%) too low and the 3 recombinations 0.28 eV (22%) too high. In rev-vdW-DF2, 29 differences between them of over 0.2 eV (0.87 on average) were 58% off, and 86% had the right sign. So rev-vdW-DF2 missed our pass mark (0.2 eV and 25%, with differences under 50% off and 85% right in sign). RPBE met it. Trends between faces are barely tested. No measured case had a halogen, a precursor or a large ligand, or was on Mo or a silicide.", "A random 162 steps were searched again on PET-MAD alone, about three times as hard and from another seed. In rev-vdW-DF2 its top was over 0.1 eV lower (about 14% of a typical barrier) in 24, and that much higher in 11. Only 10 of the lower ones were converged saddles that lead to the products, and those were at most 0.5 eV lower.", "As a test of the program alone, VASP made r²SCAN+rVV10 single points on the same structures for 1099 steps of smaller fragments without spin. Its barriers differed from our DFT code's by a mean 0.004 eV (0.6% of their mean size), and by at most 0.03."], "outcome": "The top is a saddle that was converged on DFT's forces, with a negative curvature along its mode. DFT relaxations from its two sides gave the structures before and after it. Those could stop at 0.05 eV/Å, so either may be a shelf and no true minimum.", "top_above_the_reactants_eV": {"rev-vdW-DF2": 0.39, "r²SCAN+rVV10": 0.48, "optB88-vdW": 0.44, "RPBE": 0.65, "range": "0.26 eV, 53% of their mean size (0.09 eV without RPBE)"}, "top_above_the_free_molecule_eV": {"rev-vdW-DF2": -0.06, "r²SCAN+rVV10": 0.03, "optB88-vdW": -0.12, "RPBE": 0.88, "range": "1.00 eV, 367% of their mean size (0.15 eV without RPBE)", "signs": "differ, but only by RPBE's"}, "reaction_energy_eV": {"rev-vdW-DF2": -1.21, "r²SCAN+rVV10": -1.23, "optB88-vdW": -1.12, "RPBE": -0.73, "range": "0.50 eV, 47% of their mean size (0.11 eV without RPBE)", "signs": "agree"}, "rates": {"about": "By transition-state theory, at kT/h over the highest in free energy of the top and the two sides, with no tunnelling, diffusion or count of equivalent paths. Where two fragments meet, a constant is per site, and is to be multiplied by both coverages. The adsorbate's atoms vibrate harmonically on a rigid slab, with imaginary modes and those under 50 cm⁻¹ raised to that, which understates the entropy of what is loosely bound.", "°C": [200, 300, 400], "forward": {"rev-vdW-DF2_zero_point_change_to_the_top_eV": -0.02, "rev-vdW-DF2_prefactor_over_the_top_at_300_°C_per_s": "2.3e+12", "log10_rate_constant_per_s": {"rev-vdW-DF2": [8.4, 9.2, 9.6], "r²SCAN+rVV10": [7.5, 8.3, 9.0], "optB88-vdW": [7.9, 8.7, 9.2], "RPBE": [5.7, 6.9, 7.7], "range": [2.7, 2.3, 1.9], "range_without_RPBE": [0.9, 0.9, 0.6]}}, "backward": {"rev-vdW-DF2_zero_point_change_to_the_top_eV": 0.0, "rev-vdW-DF2_prefactor_over_the_top_at_300_°C_per_s": "3.7e+12", "log10_rate_constant_per_s": {"rev-vdW-DF2": [-4.5, -1.5, 0.6], "r²SCAN+rVV10": [-5.6, -2.5, -0.2], "optB88-vdW": [-4.0, -1.1, 0.9], "RPBE": [-2.1, 0.5, 2.3], "range": [3.5, 3.0, 2.5], "range_without_RPBE": [1.6, 1.4, 1.1]}}, "from_the_gas": {"about": "Of an ideal gas that is trapped at every collision, and then either leaves or takes this step, on 15 sites a nm².", "collisions_per_site_and_s_at_10_Pa": [5500.0, 5000.0, 4600.0], "log10_chance_per_collision": {"rev-vdW-DF2": [-4.0, -3.9, -3.8], "r²SCAN+rVV10": [-4.9, -4.6, -4.4], "optB88-vdW": [-3.3, -3.4, -3.4], "RPBE": [-14.0, -12.2, -10.8], "range": [10.7, 8.8, 7.4], "range_without_RPBE": [1.6, 1.2, 1.0]}}}, "in_rev-vdW-DF2": {"apart": {"SiBrCl3*": "no bond to the slab", "Br*": "Br to 1 Si and 1 Ta", "SiCl3*": "Si to 1 Ta"}, "along_the_path": {"before": {"eV_against_the_top_on_the_structures_mesh": -0.32, "parting_Si2–Br5_Å": 2.2, "bonded": "no bond to the slab"}, "top": {"eV_against_the_top_on_the_structures_mesh": 0.0, "parting_Si2–Br5_Å": 2.36, "bonded": "Br to 1 Ta"}, "after": {"eV_against_the_top_on_the_structures_mesh": -1.15, "parting_Si2–Br5_Å": 3.63, "bonded": "Si to 1 Si; Br to 1 Si and 1 Ta"}}, "at_the_top": {"bonds_to_the_slab_Å": {"Br5–Ta(s)": [2.87]}, "own_bonds_Å": {"Cl1–Si2": 2.06, "Si2–Cl3": 2.06, "Si2–Cl4": 2.07, "Si2–Br5": 2.36}, "bader_charge_e": -0.21, "bader_charges_e": {"Cl1": -0.72, "Si2": 2.49, "Cl3": -0.71, "Cl4": -0.71, "Br5": -0.56}, "work_function_eV": {"clean": 4.94, "with_it": 5.06}, "d_band_centre_of_the_bonded_atoms_when_clean_eV": 0.62, "largest_move_of_a_slab_atom_Å": 0.14, "wavenumbers_cm-1": "88i 19 31 41 54 66 107 121 134 157 195 268 445 505 555", "structure_Å": "Cl1 0.00 0.00 2.71; Si2 1.22 1.64 2.95; Cl3 3.26 1.28 2.85; Cl4 0.97 2.13 4.94; Br5 0.39 3.68 2.10; Ta(s) -0.05 3.26 -0.70"}}, "notes": ["SiBrCl3* is taken as it lands from the gas, with no full bond from its Si to the slab. A form with one may be much lower, and may be the one in which it lands on another face.", "In RPBE the reactant lies above the free molecule at this structure, so that method's rates here mean little."], "run_times": ["a search for a fragment's poses with the learned potential PET-MAD (92 atoms): 589 s on 16 vCPUs (AMD EPYC).", "a search for a step's saddles with the learned potential PET-MAD (92 atoms): 2,654 s on 16 vCPUs (AMD EPYC).", "rev-vdW-DF2 search for a saddle and its ends in our DFT code, with the learned potential PET-MAD choosing the steps, 2 runs (92 atoms): 1,049 to 1,913 s each on 16 vCPUs (AMD EPYC).", "rev-vdW-DF2 relaxation of a slab in our DFT code (87 atoms): 36 s on 16 vCPUs (AMD EPYC).", "rev-vdW-DF2 single point on a slab in our DFT code, with a search for lower electronic states, 3 runs (87 to 92 atoms): 43 to 578 s each on 16 vCPUs (AMD EPYC).", "r²SCAN+rVV10 single point on a slab in our DFT code, with a search for lower electronic states, 2 runs (87 to 92 atoms): 309 to 413 s each on 16 vCPUs (AMD EPYC).", "optB88-vdW single point on a slab in our DFT code, with a search for lower electronic states, 2 runs (87 to 92 atoms): 106 to 109 s each on 16 vCPUs (AMD EPYC).", "RPBE single point on a slab in our DFT code, with a search for lower electronic states, 2 runs (87 to 92 atoms): 67 to 102 s each on 16 vCPUs (AMD EPYC).", "searches for saddles and their ends with a learned potential, and not DFT (92 atoms): 17 s on one shared H100.", "rev-vdW-DF2 force constants of an adsorbate by finite differences in our DFT code (92 atoms): 903 s on 16 vCPUs (AMD EPYC)."]}